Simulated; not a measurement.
{"guest": "N", "face": "Al₃Ta(110)", "about": "N in place of Al, from the face inwards. That bears on whether it gathers at the face of a growing film of Al3Ta, or is buried in it. The face was cut from the crystal with a = 3.85, c = 8.55 Å, with Al outermost.", "method": "Plane-wave PAW DFT in VASP 6.6.1, with its usual datasets at 450 eV. rev-vdW-DF2 made the structures, from the proposals of the learned potential PET-MAD. RPBE, BEEF-vdW and r²SCAN+rVV10 are single points on those, with all lengths scaled to each one's own lattice. The face is an ideal one, in a small cell with no other defect, and energies are electronic unless they say otherwise. The slab is Al42Ta12, 10.8 Å thick with its lowest 18 atoms held, in a cell of 0.70 nm² by 24.4 Å. Its k-mesh is 3×3 for structures and 4×4 shifted for energies, which are extrapolated from a Gaussian smearing of 0.2 eV, and have a dipole correction. The slab's runs have no spin, and each state was tested for a magnet from one start in rev-vdW-DF2. Against rev-vdW-DF2's, lengths are +0.9% in RPBE, +0.2% in BEEF-vdW, -0.5% in r²SCAN+rVV10. The guest is counted from NH3 less 3/2 H2, in the gas, and the atom that it replaces from solid Al, which needn't be in equilibrium with this compound.", "search": "One Al atom was replaced in each of 4 of its planes, which belong to 2 unlike sublattices. Energies are compared within each. At each site, PET-MAD relaxed 32 starts up to 1.5 Å off the site, and DFT the lowest one or two that stayed within 2.4 Å of it and left the other atoms on theirs. Any structure in which whole planes of the film had slid was set aside, even if lower, since these values are for the unfaulted film. The guest may be lower between the atoms, on top of the face, or where a neighbour has filled the site, none of which is sought here, and nor is any barrier.", "known_errors": ["Our check against measurements, mostly quoted ones, had only lone atoms in pure metals, with no halogen and only two on a lattice site. It added the interstitials' zero-point energies. For the deepest H's energy against the enthalpy of solution in the bulk, in 14 cases (H), rev-vdW-DF2 was off by a mean 0.11 eV (24% of their mean size), and by 21% in the changes between them, which met our mark. The first figure is 42% in RPBE, 52% in BEEF-vdW and 23% in r²SCAN+rVV10. For the face's state against the deepest, beside the enthalpy of segregation, in 15 cases (C, S, Si and H), rev-vdW-DF2 was off by a mean 0.29 eV (23% of their mean size), and by 56% in the changes between them, which missed our mark. The first figure is 25% in RPBE, 25% in BEEF-vdW and 30% in r²SCAN+rVV10. Those on a lattice site were off by 0.70 eV (50%) and 0.75 eV (79%), against measurements that we had marked beforehand as weak.", "In random samples, the differences between a case's states and tops moved by a mean 0.01 eV (1% of their mean size) and at most 0.10 eV, in 174 cases, with two more k-points each way in rev-vdW-DF2. Lone atoms' formation energies then moved by a mean 0.01 eV (1% of their mean size) and at most 0.14 eV, in 171 cases. The Bader charges' grid wasn't tested.", "Our DFT code, a second code with its own datasets, differed on the energies between states and tops by a mean 0.02 eV (1% of their mean size) and at most 0.14 eV, in 122 cases, and in r²SCAN+rVV10 by a mean 0.02 eV (1% of their mean size) and at most 0.15 eV, in 122 cases. It didn't repeat the formation energies.", "On lattice sites, a larger slab moved those differences in rev-vdW-DF2 by a mean 0.11 eV (13% of their mean size) and at most 0.53 eV, in 18 cases, and the formation energies by a mean 0.09 eV (5% of their mean size) and at most 0.59 eV, in 20 cases.", "Between the atoms, a larger slab moved those differences in rev-vdW-DF2 by a mean 0.08 eV (4% of their mean size) and at most 0.37 eV, in 9 cases, and the formation energies by a mean 0.05 eV (4% of their mean size) and at most 0.20 eV, in 9 cases.", "With three times the starts, on the same potential, 1 of 119 states and 1 of 15 tops were new or over 0.05 eV lower."], "sites": [{"site_under_the_outermost_atoms_Å": 0.0, "sublattice": "A", "the_guest_lies": "beside or over the vacancy, rather than in it", "formation_energy_eV": {"rev-vdW-DF2": 1.66, "RPBE": 2.18, "BEEF-vdW": 1.94, "r²SCAN+rVV10": 2.0, "range": "0.52 eV, 27% of their mean size", "signs": "agree"}, "energy_over_that_at_5.3_Å_eV": {"rev-vdW-DF2": -0.56, "RPBE": -0.56, "BEEF-vdW": -0.73, "r²SCAN+rVV10": -0.67, "range": "0.17 eV, 27% of their mean size", "signs": "agree"}, "in_rev-vdW-DF2": {"move_off_the_site_Å": 1.72, "height_over_the_clean_face's_outermost_atoms_Å": -1.1, "nearest_neighbours_Å": {"Al": [1.93, 1.97, 2.06, 2.15], "Ta": [2.07]}, "bader_charge_e": -2.32, "largest_move_of_a_film_atom_Å": 0.23, "it_and_its_neighbours_Å": "N 0.00 0.00 -1.10; Al 0.11 1.58 0.00; Al 0.17 -1.38 -2.49; Al 2.06 0.04 -1.10; Ta -2.06 0.16 -1.25; Al 0.19 1.44 -2.68"}}, {"site_under_the_outermost_atoms_Å": 1.1, "sublattice": "B", "the_guest_lies": "beside or over the vacancy, rather than in it", "formation_energy_eV": {"rev-vdW-DF2": 2.11, "RPBE": 2.69, "BEEF-vdW": 2.52, "r²SCAN+rVV10": 2.6, "range": "0.58 eV, 23% of their mean size", "signs": "agree"}, "energy_over_that_at_4.0_Å_eV": {"rev-vdW-DF2": 0.42, "RPBE": 0.51, "BEEF-vdW": 0.45, "r²SCAN+rVV10": 0.5, "range": "0.09 eV, 19% of their mean size", "signs": "agree"}, "in_rev-vdW-DF2": {"move_off_the_site_Å": 2.06, "height_over_the_clean_face's_outermost_atoms_Å": -2.56, "nearest_neighbours_Å": {"Al": [2.0, 2.13, 2.13], "Ta": [2.02, 2.03]}, "bader_charge_e": -2.08, "largest_move_of_a_film_atom_Å": 0.42, "it_and_its_neighbours_Å": "N 0.00 0.00 -2.56; Al 0.00 -1.40 -3.99; Ta 0.00 -1.46 -1.16; Ta 0.00 1.41 -4.03; Al -2.13 0.04 -2.53; Al 2.13 0.04 -2.53"}}, {"site_under_the_outermost_atoms_Å": 4.0, "sublattice": "B", "the_guest_lies": "beside or over the vacancy, rather than in it", "formation_energy_eV": {"rev-vdW-DF2": 1.69, "RPBE": 2.18, "BEEF-vdW": 2.07, "r²SCAN+rVV10": 2.1, "range": "0.49 eV, 24% of their mean size", "signs": "agree"}, "in_rev-vdW-DF2": {"move_off_the_site_Å": 1.92, "height_over_the_clean_face's_outermost_atoms_Å": -2.59, "nearest_neighbours_Å": {"Ta": [1.98, 2.02], "Al": [2.12, 2.13, 2.16]}, "bader_charge_e": -1.96, "largest_move_of_a_film_atom_Å": 0.19, "it_and_its_neighbours_Å": "N 0.00 0.00 -2.59; Ta 0.00 1.41 -3.98; Ta 0.00 -1.40 -1.13; Al 2.12 -0.07 -2.65; Al -2.12 -0.07 -2.65; Al 0.00 1.32 -0.87"}}, {"site_under_the_outermost_atoms_Å": 5.3, "sublattice": "A", "the_guest_lies": "beside or over the vacancy, rather than in it", "formation_energy_eV": {"rev-vdW-DF2": 2.22, "RPBE": 2.75, "BEEF-vdW": 2.66, "r²SCAN+rVV10": 2.68, "range": "0.53 eV, 21% of their mean size", "signs": "agree"}, "in_rev-vdW-DF2": {"move_off_the_site_Å": 2.26, "height_over_the_clean_face's_outermost_atoms_Å": -5.31, "nearest_neighbours_Å": {"Al": [1.93, 1.94, 2.1], "Ta": [2.05, 2.06]}, "bader_charge_e": -2.19, "largest_move_of_a_film_atom_Å": 0.21, "it_and_its_neighbours_Å": "N 0.00 0.00 -5.31; Al 0.30 1.32 -6.69; Al 0.29 -1.35 -3.96; Ta 0.07 1.45 -3.86; Ta 0.08 -1.49 -6.74; Al -2.10 -0.02 -5.33"}}], "doubts": ["Some of these results are doubtful; see the notes after them."], "notes_on_the_results": {"doubts": ["The state at 1.1 Å isn't the lowest that was found. A structure with one of the film's atoms moved by over 1.5 Å lies 0.53 eV lower, in rev-vdW-DF2 on the structures' mesh, and such structures weren't sought for themselves."]}, "run_times": ["rev-vdW-DF2 single points on a crystal at several volumes in VASP, 2 runs (1 to 4 atoms): 364 to 444 s each on 16 vCPUs (AMD EPYC).", "RPBE single points on a crystal at several volumes in VASP, 2 runs (1 to 4 atoms): 19 to 73 s each on 16 vCPUs (AMD EPYC).", "BEEF-vdW single points on a crystal at several volumes in VASP, 2 runs (1 to 4 atoms): 347 to 571 s each on 16 vCPUs (AMD EPYC).", "r²SCAN+rVV10 single points on a crystal at several volumes in VASP, 2 runs (1 to 4 atoms): 100 to 232 s each on 16 vCPUs (AMD EPYC).", "a search with the learned potential PET-MAD, 5 runs (54 atoms): 43 to 72 s each on 16 vCPUs (AMD EPYC, Intel Xeon).", "rev-vdW-DF2 relaxation of a slab in VASP, with the learned potential PET-MAD choosing the steps, 10 runs (54 atoms): 266 to 472 s each on 16 vCPUs (AMD EPYC, Intel Xeon).", "rev-vdW-DF2 single point on a slab in VASP, with Bader's charges by critic2, 6 runs (54 atoms): 275 to 418 s each on 16 vCPUs (AMD EPYC, Intel Xeon).", "RPBE, BEEF-vdW and r²SCAN+rVV10 single points on a slab in VASP, 5 runs (54 atoms): 1,260 to 2,245 s each on 16 vCPUs (AMD EPYC).", "rev-vdW-DF2 test for spin in VASP, 5 runs (54 atoms): 847 to 7,477 s each on 16 vCPUs (AMD EPYC).", "rev-vdW-DF2 relaxation of a molecule, and its single points in four functionals, in VASP, 2 runs (2 to 4 atoms): 132 to 197 s each on 16 vCPUs (AMD EPYC, Intel Xeon)."]}